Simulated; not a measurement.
{"formula": "MnPdGe", "space_group": "P-62m", "property": "core-level shift in X-ray photoemission", "of": {"line": "Mn 2p", "reference": "ferromagnetic MnP, in space group 62"}, "method": {"name": "r²SCAN without spin–orbit coupling, with a core electron lifted to the Fermi level on one atom in a supercell of 81 atoms, and the valence electrons relaxed (ΔSCF). Our own script subtracts the reference crystal's result", "program": "VASP 6.6.1", "known_error": "Our only tests on magnets were ten lines of Fe, Co, Ni, NiO, Co₃Sn₂S₂, CuBi₂O₄ and VN (to which r²SCAN gives moments), of which divalent Cu's lay 1.5 eV below the measured one, and the others from 0.7 below to 0.4 above, while in ionic oxides without moments most lines were about 1 eV too high."}, "notes": ["A positive shift is a higher binding energy than the reference's. The initial-state part is from the level's depth in the ground state, and the screening part is positive where the hole is screened less well than in the reference. Satellites, vibrations and surfaces are left out.", "The level's depth is from the crystal's own cell, and the screening part from two runs of the supercell with the same settings, with the hole and without. There the hole's atom is a species of its own, and the others may have softer PAW files.", "The reference was calculated at its measured structure.", "The remaining notes are on the crystal's structure and ground state.", "r²SCAN can give a metal moments that are too large, or that the real one lacks, and can choose the wrong order.", "r²SCAN's large moments on Mn made several metals' volumes over 5% too large in our tests."], "structure": {"cell": {"a": 6.617, "c": 3.653}, "sites": [["Mn", "3f", 0.4112, 0, 0], ["Pd", "3g", 0.7396, 0, 0.5], ["Ge", "1a", 0, 0, 0], ["Ge", "2d", "1/3", "2/3", 0.5]], "relaxed_in": "r²SCAN", "starting_structure": "a measured one from the Crystallography Open Database"}, "values": {"binding_energy_from_the_fermi_level_eV": 638.87, "binding_energy_shift_eV": 0.17, "initial_state_part_eV": -0.2, "screening_part_eV": 0.38, "counted_from": "the Fermi level", "reference_counted_from": "the Fermi level"}, "ground_state": {"method": "r²SCAN", "program": "our DFT code", "energy_above_hull_meV_per_atom": 0, "magnetic_order": "ferromagnetic"}, "notes_on_the_results": {"notes": ["The spins were started in the crystal's ferromagnetic order. The calculated moment on Mn, if it is real, would split the line into a multiplet. That is left out, since the level is averaged over both spins, so a spectrum's tallest peak may lie elsewhere. The hole changes its atom's valence moment from 3.9 to 3.0 μB. A real line then has satellites, and this is the energy of its best screened part.", "In the reference, the hole changes its atom's moment from 1.9 to 0.3 μB, which is part of the screening there."]}, "run_times": {"this_property": ["VASP, r²SCAN ground state with its core levels, 2 runs (896 k-points, spin-polarised): 4.5 min (8 atoms) and 5.5 min (9 atoms) on 16 vCPUs.", "VASP, r²SCAN ΔSCF core-level binding energy from a ground state and a core-hole run, 2 runs (spin-polarised): 39 min (32 atoms, 4×4×4 k-mesh) and 3.5 h (81 atoms, 3×3×3 k-mesh) on 16 vCPUs (Intel Xeon).", "Together these used 68 vCPU-hours.", "Its runs, timed or not, include those on its reference."]}}